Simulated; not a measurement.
{"formula": "SrCaMo2O8", "space_group": "I-4m2", "property": "Seebeck coefficient against doping and temperature", "of": {"carriers": "electrons"}, "method": {"name": "Boltzmann equation at a constant relaxation time, on r²SCAN's bands with spin–orbit coupling", "program": "The DFT code and BoltzTraP2 26.3.1", "known_error": "In our only tests with gaps over 1 eV in r²SCAN, on three oxides and TiCoSb, whose gaps reach 2.2 eV, it fell short of all 14 measured coefficients, typically by a third."}, "notes": ["BoltzTraP2 interpolated the bands from 82 k-points that symmetry leaves distinct, and misses further points near the edges by about 1 meV.", "Each mass is that of one parabolic band with as many electrons and the same conductivity or Seebeck coefficient.", "The values without an axis are for grains of all orientations side by side.", "While one sign of carrier conducts, the coefficient depends on how the relaxation time changes with energy, and not on its length. The second set of values has scattering in proportion to the density of states, which in doped crystals missed measurements by more, nearly always falling short, and sometimes had the wrong sign.", "The highest power factor is sought among the dopings of 10¹⁷ to 10²¹ per cm³ that give the coefficient the carriers' own sign, and leave the Fermi level within 0.5 eV of the gap.", "Doping only moves the Fermi level in the static crystal's bands, which is crude at 10²¹ per cm³. Phonon drag and polarons are left out, and whether the crystal can be so doped or so heated isn't calculated.", "The remaining notes are on the crystal's structure and ground state.", "In a wide-gap oxide of Ti, V, Nb, Ta, Mo or W, the gap in r²SCAN is typically 0 to 15% below the measured edge of absorption, by our tests."], "values": {"net_doping_per_cm3": [1e+18, 1e+19, 1e+20, 1e+21], "seebeck_coefficient_microvolt_per_K": {"300 K": [-522, -325, -145, -39], "600 K": [-613, -416, -224, -74], "900 K": [-666, -468, -274, -103]}, "seebeck_coefficient_with_scattering_by_density_of_states_microvolt_per_K": {"300 K": [-468, -274, -104, -14], "600 K": [-558, -361, -172, -29], "900 K": [-609, -411, -217, -49]}, "seebeck_coefficient_by_axis_microvolt_per_K": {"a": {"300 K": [-522, -325, -145, -40], "600 K": [-614, -416, -225, -74], "900 K": [-666, -468, -274, -102]}, "c": {"300 K": [-522, -325, -145, -38], "600 K": [-612, -415, -223, -74], "900 K": [-666, -468, -274, -105]}}, "conductivity_over_relaxation_time_1e18_per_ohm_m_s": {"300 K": [0.022, 0.22, 2.1, 17], "600 K": [0.02, 0.2, 2.0, 16], "900 K": [0.018, 0.18, 1.7, 14]}, "conductivity_over_relaxation_time_by_axis_1e18_per_ohm_m_s": {"a": {"300 K": [0.021, 0.21, 2.0, 16], "600 K": [0.019, 0.19, 1.9, 15], "900 K": [0.017, 0.17, 1.7, 13]}, "c": {"300 K": [0.024, 0.23, 2.3, 18], "600 K": [0.022, 0.22, 2.1, 17], "900 K": [0.019, 0.19, 1.9, 15]}}, "fermi_level_above_the_conduction_band_bottom_eV": {"300 K": [-0.09, -0.03, 0.05, 0.25], "600 K": [-0.24, -0.12, 0.01, 0.24], "900 K": [-0.42, -0.24, -0.05, 0.21]}, "conductivity_mass_in_electron_masses": {"300 K": [1.3, 1.3, 1.3, 1.7], "600 K": [1.4, 1.4, 1.4, 1.8], "900 K": [1.6, 1.6, 1.6, 2.0]}, "seebeck_mass_in_electron_masses": {"300 K": [1.2, 1.2, 1.3, 1.3], "600 K": [1.3, 1.3, 1.3, 1.3], "900 K": [1.3, 1.3, 1.3, 1.2]}, "highest_power_factor_over_relaxation_time_1e10_W_per_m_K2_s": {"300 K": 4.4, "600 K": 11, "900 K": 18}, "doping_at_that_power_factor_per_cm3": {"300 K": 1e+20, "600 K": 3e+20, "900 K": 4e+20}, "seebeck_coefficient_at_that_power_factor_microvolt_per_K": {"300 K": -138, "600 K": -145, "900 K": -163}, "gap_of_these_bands_eV": 4.28}, "structure": {"cell": {"a": 7.53, "c": 6.707}, "sites": [["Sr", "2a", 0, 0, 0], ["Ca", "2c", 0, 0.5, 0.25], ["Mo", "2b", 0, 0, 0.5], ["Mo", "2d", 0, 0.5, 0.75], ["O", "8i", 0.187, 0, 0.6598], ["O", "8i", 0.3184, 0, 0.084]], "relaxed_in": "r²SCAN", "starting_structure": "a calculated one from the Alexandria database"}, "ground_state": {"method": "r²SCAN", "program": "dft", "energy_above_hull_meV_per_atom": 51, "magnetic_order": "none"}, "notes_on_the_results": {"notes": ["The bands have a gap of 4.28 eV, against a gap of 4.28 eV without spin–orbit coupling.", "Within 0.3 eV of their bottom, the conduction bands have minima at Γ (one valley)."]}, "run_times": {"this_property": ["r²SCAN+SOC single point with band energies, 2 runs (12 atoms, 45 k-points): 13 s (bands at 27 k-points) and 28 s (bands at 79 k-points) on 16 vCPUs (Intel Xeon).", "BoltzTraP2, band interpolation and Boltzmann transport (12 atoms, 30 bands, 82 irreducible k-points): 12 s on 4 vCPUs (Intel Xeon).", "BoltzTraP2, band interpolation and search for valleys (12 atoms, 30 bands, 82 irreducible k-points): 2 s on 4 vCPUs (Intel Xeon).", "Together these used 12 vCPU-minutes."]}}